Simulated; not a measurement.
{"formula": "Cu2ZnGeTeS3", "space_group": "Cm", "property": "Raman spectrum", "method": {"name": "harmonic modes at Γ, from force constants, Born charges and Raman tensors by perturbation theory in r²SCAN, with Placzek's formula for a powder's areas at 532 nm and 300 K, off resonance", "program": "The DFT code, with our own scripts for the modes, their symmetries and their areas", "known_error": "In our tests on 40 insulators, half of 110 measured Raman lines were met within 1.4%, and nine in ten within 7%."}, "notes": ["Strongest means of largest area. Widths aren't calculated, and a narrow line may stand taller.", "Only a few kinds of bond are examined in naming a mode's motion, so it may also stretch others.", "Copper's filled 3d levels lie too high in r²SCAN, which often makes the gap far too narrow, so the electrons' response may be several times too large.", "Stability away from Γ wasn't calculated.", "The values leave out spin–orbit coupling.", "The remaining notes are on the crystal's structure and ground state.", "r²SCAN puts Cu's and Ag's filled d levels too high, so such a compound's gap is typically 0.6 to 1.1 eV too narrow, and can close."], "caution": "Some of these results are doubtful; see the notes after them.", "values": {"lines_allowed_by_symmetry": 21, "strongest_line_cm-1": null, "strongest_line_percent_of_area": null, "strongest_line_efficiency_1e-9_per_cm_per_sr": null, "total_efficiency_1e-9_per_cm_per_sr": null, "lines": [{"frequency_cm-1": 72, "symmetry": "A″", "area_percent_of_strongest": null, "kinetic_energy_and_motion": "Zn 34%, Cu 25%, Te 16%"}, {"frequency_cm-1": 73, "symmetry": "A′", "area_percent_of_strongest": null, "kinetic_energy_and_motion": "Cu 49%, Te 20%, Zn 18%"}, {"frequency_cm-1": 85, "symmetry": "A″", "area_percent_of_strongest": null, "kinetic_energy_and_motion": "Cu 84%"}, {"frequency_cm-1": 95, "symmetry": "A′", "area_percent_of_strongest": null, "kinetic_energy_and_motion": "Cu 48%, Te 25%"}, {"frequency_cm-1": 103, "symmetry": "A′", "area_percent_of_strongest": null, "kinetic_energy_and_motion": "Zn 44%, Ge 29%"}, {"frequency_cm-1": 109, "symmetry": "A″", "area_percent_of_strongest": null, "kinetic_energy_and_motion": "Cu 70%"}, {"frequency_cm-1": 145, "symmetry": "A′", "area_percent_of_strongest": null, "kinetic_energy_and_motion": "Cu 71%, Te 19%"}, {"frequency_cm-1": 163, "symmetry": "A″", "area_percent_of_strongest": null, "kinetic_energy_and_motion": "Cu 36%, Zn 32%, Ge 21%"}, {"frequency_cm-1": 171, "symmetry": "A″", "area_percent_of_strongest": null, "kinetic_energy_and_motion": "Te 48%, Cu 41%"}, {"frequency_cm-1": 171, "symmetry": "A′", "area_percent_of_strongest": null, "kinetic_energy_and_motion": "Cu 38%, Zn 31%, Ge 19%"}, {"frequency_cm-1": 185, "symmetry": "A′", "area_percent_of_strongest": null, "kinetic_energy_and_motion": "Te 42%, Zn 38%"}, {"frequency_cm-1": 228, "symmetry": "A′", "area_percent_of_strongest": null, "kinetic_energy_and_motion": "Ge 48%, Te 32%, S 16%"}, {"frequency_cm-1": 254, "symmetry": "A′", "area_percent_of_strongest": null, "kinetic_energy_and_motion": "S 76%, Cu 20%; stretches Cu–S"}, {"frequency_cm-1": 255, "symmetry": "A″", "area_percent_of_strongest": null, "kinetic_energy_and_motion": "S 85%; stretches Cu–S"}, {"frequency_cm-1": 269, "symmetry": "A″", "area_percent_of_strongest": null, "kinetic_energy_and_motion": "S 89%; stretches Cu–S"}, {"frequency_cm-1": 288, "symmetry": "A′", "area_percent_of_strongest": null, "kinetic_energy_and_motion": "S 91%"}, {"frequency_cm-1": 299, "symmetry": "A′", "area_percent_of_strongest": null, "kinetic_energy_and_motion": "S 80%"}, {"frequency_cm-1": 299, "symmetry": "A″", "area_percent_of_strongest": null, "kinetic_energy_and_motion": "S 91%; stretches Cu–S"}, {"frequency_cm-1": 319, "symmetry": "A′", "area_percent_of_strongest": null, "kinetic_energy_and_motion": "S 82%, Ge 17%; stretches Ge–S"}, {"frequency_cm-1": 322, "symmetry": "A″", "area_percent_of_strongest": null, "kinetic_energy_and_motion": "S 75%, Ge 25%; stretches Ge–S"}, {"frequency_cm-1": 351, "symmetry": "A′", "area_percent_of_strongest": null, "kinetic_energy_and_motion": "S 73%, Ge 27%; stretches Ge–S"}], "optical_modes_by_where_symmetry_allows_them": {"Raman and infrared": "12A′ + 9A″"}, "mean_electronic_permittivity": 9.7}, "structure": {"cell": {"a": 7.785, "b": 7.657, "c": 6.694, "beta": 124.89}, "sites": [["Cu", "4b", 0, 0.2198, 0], ["Zn", "2a", 0.4911, 0, 0.457], ["Ge", "2a", 0.9678, 0, 0.4671], ["Te", "2a", 0.3682, 0, 0.7469], ["S", "2a", 0.8589, 0, 0.7168], ["S", "4b", 0.3564, 0.2598, 0.2177]], "relaxed_in": "r²SCAN", "starting_structure": "a calculated one from the Open Quantum Materials Database"}, "ground_state": {"method": "r²SCAN", "program": "dft", "energy_above_hull_meV_per_atom": 52, "magnetic_order": "none"}, "notes_on_the_results": {"notes": ["In r²SCAN the least direct gap is only 0.44 eV, under our limit of 0.7 eV, below which a response of third order depends strongly on the gap, and may not be converged. So the lines' areas are unsettled, and nothing that rests on them counts as a value.", "By the unsettled areas, the line of largest area, at 319 cm⁻¹ and of symmetry A′, has an efficiency of 27794 × 10⁻⁹ per cm and steradian, and 28% of the area of all the transverse lines. Together, they have 98113 × 10⁻⁹ per cm and steradian.", "The line at 228 cm⁻¹ is 84% as strong as the strongest, so a small error could make them change places.", "In the vibration at 319 cm⁻¹, with the largest move of an atom taken as 0.1 Å, the first-order changes of length include +0.09 to +0.12 Å for Ge–S (2.27 to 2.30 Å long, and changing most at 2.30), −0.04 Å for Cu–S (2.29 to 2.30 Å long), −0.02 Å for Zn–S (2.35 to 2.39 Å long) and −0.05 Å for Ge–Te (2.56 Å long).", "For the three strongest lines by the unsettled areas, the sites with at least 15% of the kinetic energy are: S2 (62%), S1 (21%) and Ge (17%) in the A′ line at 319 cm⁻¹; Ge (48%) and Te (32%) in the A′ line at 228 cm⁻¹; S1 (76%) in the A′ line at 299 cm⁻¹. An element's sites are numbered in the structure's order.", "With a least direct gap of only 0.44 eV in r²SCAN, the Raman strengths are rough, and in our test a gap of 1.2 eV gave ZnO the wrong strongest line. They grow fast as a gap narrows, so any error in the gap shows in them, and a laser of 2.33 eV that is near the real gap, or above it, gives other strengths, by resonance.", "Polar modes are given at their transverse frequencies, with only the Raman area that is scattered within about 15 cm⁻¹ of those. Their longitudinal and oblique waves scatter at other frequencies, up to 364 cm⁻¹, and are left out of the lines, the total and the shares."]}, "run_times": {"this_property": ["r²SCAN DFPT Γ-point phonons, permittivity and Born charges with their ground state (8 atoms, 245 k-points, further k-points of its own for the field's response): 3.0 min on 16 vCPUs (AMD EPYC).", "r²SCAN DFPT Raman tensors and χ⁽²⁾ with their ground state (8 atoms, 100 k-points, 384-point k-mesh for the density and further k-points of its own for the field's response): 25 min on 16 vCPUs (AMD EPYC).", "Together these used 7.6 vCPU-hours."]}}